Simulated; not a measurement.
{"step": "CH3NCH* → CH3N* + CH*", "face": "TiN(100)", "about": "Part of a network of reactions for the thermal atomic layer deposition of TiN on itself. The slab was cut from the crystal at rev-vdW-DF2's lattice (a = 4.230 Å), and is 6.4 Å thick, with its lowest 50% of atoms held and N and Ti outermost. In rev-vdW-DF2 it had the lowest surface energy of 6 endings with the film's own formula, of 6 low-index faces that aren't polar, each in its smallest cell. In rev-vdW-DF2's tests of this slab with Cl, CO and an adatom, a finer k-mesh than the energies' moved an energy of adsorption by up to 0.03 eV (1.4%), a wider cell (where the site was the same) by 0.010 eV (0.5%), and more held layers by 0.12 eV (6.2%), where the percentages are of those energies' mean size. Its low work function can bring the program's warning of density in the vacuum, but 7.5 Å more vacuum moved the energies of NH₃, NH₂ and Br by under 0.001 eV (0.1% of their binding). Vibrations are taken on a rigid slab, so by the reduced mass the stretch of a bond to one of its N, other than H's, can be a quarter or more too low.", "method": "Plane-wave PAW DFT in our DFT code. rev-vdW-DF2 made the structures and vibrations, from starts that learned potentials proposed, and r²SCAN+rVV10, optB88-vdW and RPBE are single points on those structures. optB88-vdW is close kin to rev-vdW-DF2, so their agreement shows little, and RPBE has no dispersion, so it binds large fragments too weakly. A star marks what is adsorbed. Each fragment is alone in its cell on a clean face, where a film that grows is crowded and rough. Energies are electronic, with no zero-point energy unless they say so. The slab is Ti48N48, with its lowest 48 atoms held, in a cell of 1.07 nm² by 25 Å, with a dipole correction. Its k-mesh is 2×2 shifted for structures and 3×3 for energies, which are extrapolated from a Gaussian smearing of 0.2 eV. Each energy had a search for lower electronic states. rev-vdW-DF2's also tested for a magnet, and the other methods have spin only where it found one. Wavenumbers are with the slab held still, so by the reduced mass the stretch of a bond to one of its atoms is too low, by up to about half where that atom is much the lighter. Reactants and products are each at their lowest found, and apart, from runs that aren't among those timed here. Atoms count as bonded within 1.22 times the sum of their covalent radii plus 0.1 Å, and hollows of different stacking aren't told apart.", "search": "The learned potential PET-MAD began 18 scans and 40 guesses with the bonds half made, and refined the lowest, which it also tried at 24 other places. Another learned potential climbed from 32 copies of the lowest tops. DFT tried 1 of the lowest paths, and a lower one may exist. Moves between sites and conformers are taken to be faster than the step. One calculator jumped between all these structures, which is the likely cause of any warning on its trajectory's energy.", "known_errors": ["Against 15 barriers of small molecules on Ru, Rh, Ir and NiAl, derived from measurements (three are those of functionals that match molecular beams, one of them RPBE), the mean absolute error was 0.41 eV (46% of the mean size) in rev-vdW-DF2, 0.50 (55%) in r²SCAN+rVV10, 0.35 (39%) in optB88-vdW and 0.16 (18%) in RPBE. On average rev-vdW-DF2 put the 7 from the gas 0.56 eV (77%) too low, the 5 splittings on the surface 0.29 eV (31%) too low and the 3 recombinations 0.28 eV (22%) too high. In rev-vdW-DF2, 29 differences between them of over 0.2 eV (0.87 on average) were 58% off, and 86% had the right sign. So rev-vdW-DF2 missed our pass mark (0.2 eV and 25%, with differences under 50% off and 85% right in sign). RPBE met it. Trends between faces are barely tested. No measured case had a halogen, a precursor or a large ligand, or was on Mo or a silicide.", "A random 162 steps were searched again on PET-MAD alone, about three times as hard and from another seed. In rev-vdW-DF2 its top was over 0.1 eV lower (about 14% of a typical barrier) in 24, and that much higher in 11. Only 10 of the lower ones were converged saddles that lead to the products, and those were at most 0.5 eV lower.", "As a test of the program alone, VASP made r²SCAN+rVV10 single points on the same structures for 1099 steps of smaller fragments without spin. Its barriers differed from our DFT code's by a mean 0.004 eV (0.6% of their mean size), and by at most 0.03."], "outcome": "The top is a saddle that was converged on DFT's forces, with a negative curvature along its mode. DFT relaxations from its two sides gave the structures before and after it. Those could stop at 0.05 eV/Å, so either may be a shelf and no true minimum.", "top_above_the_reactants_eV": {"rev-vdW-DF2": 1.65, "r²SCAN+rVV10": 1.68, "optB88-vdW": 1.68, "RPBE": 1.7, "range": "0.05 eV, 3% of their mean size (0.03 eV without RPBE)"}, "reaction_energy_eV": {"rev-vdW-DF2": 1.22, "r²SCAN+rVV10": 1.1, "optB88-vdW": 1.21, "RPBE": 1.14, "range": "0.12 eV, 10% of their mean size (0.12 eV without RPBE)", "signs": "agree"}, "rates": {"about": "By transition-state theory, at kT/h over the highest in free energy of the top and the two sides, with no tunnelling, diffusion or count of equivalent paths. Where two fragments meet, a constant is per site, and is to be multiplied by both coverages. The adsorbate's atoms vibrate harmonically on a rigid slab, with imaginary modes and those under 50 cm⁻¹ raised to that, which understates the entropy of what is loosely bound.", "°C": [200, 300, 400], "forward": {"rev-vdW-DF2_zero_point_change_to_the_top_eV": -0.06, "rev-vdW-DF2_prefactor_over_the_top_at_300_°C_per_s": "6.3e+12", "log10_rate_constant_per_s": {"rev-vdW-DF2": [-4.2, -1.2, 0.9], "r²SCAN+rVV10": [-4.5, -1.5, 0.7], "optB88-vdW": [-4.5, -1.4, 0.7], "RPBE": [-4.8, -1.7, 0.5], "range": [0.6, 0.5, 0.4], "range_without_RPBE": [0.3, 0.3, 0.2]}}, "backward": {"rev-vdW-DF2_zero_point_change_to_the_top_eV": 0.02, "rev-vdW-DF2_prefactor_over_the_top_at_300_°C_per_s": "8.1e+11", "log10_rate_constant_per_s": {"rev-vdW-DF2": [7.1, 7.9, 8.5], "r²SCAN+rVV10": [5.4, 6.5, 7.3], "optB88-vdW": [6.6, 7.5, 8.2], "RPBE": [5.7, 6.7, 7.5], "range": [1.7, 1.4, 1.2], "range_without_RPBE": [1.7, 1.4, 1.2]}}}, "in_rev-vdW-DF2": {"apart": {"CH3NCH*": "C to 1 Ti; N to 1 Ti", "CH3N*": "N to 1 Ti", "CH*": "C to 1 N and 2 Ti"}, "along_the_path": {"before": {"eV_against_the_top_on_the_structures_mesh": -1.28, "parting_C1–N3_Å": 1.32, "bonded": "C to 1 N and 1 Ti; N to 1 Ti"}, "top": {"eV_against_the_top_on_the_structures_mesh": 0.0, "parting_C1–N3_Å": 2.24, "bonded": "C to 1 N and 2 Ti; N to 1 Ti"}, "after": {"eV_against_the_top_on_the_structures_mesh": -0.3, "parting_C1–N3_Å": 3.14, "bonded": "C to 1 N and 2 Ti; N to 1 Ti"}}, "at_the_top": {"bonds_to_the_slab_Å": {"C1–N(s)": [1.38], "C1–Ti(s)": [2.1, 2.4], "N3–Ti(s)": [1.76]}, "own_bonds_Å": {"C1–H2": 1.1, "N3–C4": 1.42, "C4–H5": 1.11, "C4–H6": 1.11, "C4–H7": 1.11}, "bader_charge_e": -0.59, "bader_charges_e": {"C1": 0.04, "H2": 0.03, "N3": -1.06, "C4": 0.39, "H5": 0.01, "H6": 0.0, "H7": -0.01}, "work_function_eV": {"clean": 3.17, "with_it": 3.25}, "d_band_centre_of_the_bonded_atoms_when_clean_eV": 0.79, "largest_move_of_a_slab_atom_Å": 0.52, "wavenumbers_cm-1": "118i 55 117 179 274 305 439 470 812 825 1048 1066 1070 1216 1371 1409 1421 2841 2878 2912 2921", "structure_Å": "C1 0.00 0.00 1.26; H2 0.48 -0.44 2.15; N3 -1.86 -0.92 2.11; C4 -1.79 -0.71 3.51; H5 -2.77 -0.95 3.98; H6 -1.56 0.35 3.76; H7 -1.03 -1.34 4.01; Ti(s) -0.31 1.61 -0.06; Ti(s) -2.00 -0.98 0.36; N(s) 0.16 -0.64 0.05"}}, "run_times": ["a search for a fragment's poses with the learned potential PET-MAD (103 atoms): 390 s on 16 vCPUs (AMD EPYC).", "a search for a step's saddles with the learned potential PET-MAD (103 atoms): 1,275 s on 16 vCPUs (AMD EPYC).", "rev-vdW-DF2 search for a saddle and its ends in our DFT code, with the learned potential PET-MAD choosing the steps (103 atoms): 612 s on 16 vCPUs (AMD EPYC).", "rev-vdW-DF2 relaxation of a slab in our DFT code (96 atoms): 72 s on 16 vCPUs (Intel Xeon).", "rev-vdW-DF2 single point on a slab in our DFT code, with a search for lower electronic states, 3 runs (96 to 103 atoms): 53 to 699 s each on 16 vCPUs (AMD EPYC, Intel Xeon).", "r²SCAN+rVV10 single point on a slab in our DFT code, with a search for lower electronic states, 2 runs (96 to 103 atoms): 141 to 319 s each on 16 vCPUs (AMD EPYC, Intel Xeon).", "optB88-vdW single point on a slab in our DFT code, with a search for lower electronic states, 2 runs (96 to 103 atoms): 53 to 131 s each on 16 vCPUs (AMD EPYC, Intel Xeon).", "RPBE single point on a slab in our DFT code, with a search for lower electronic states, 2 runs (96 to 103 atoms): 125 to 164 s each on 16 vCPUs (Intel Xeon).", "searches for saddles and their ends with a learned potential, and not DFT (103 atoms): 29 s on one shared H100.", "rev-vdW-DF2 force constants of an adsorbate by finite differences in our DFT code, 2 runs (103 atoms): 364 to 536 s each on 16 vCPUs (AMD EPYC, Intel Xeon)."]}